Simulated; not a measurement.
{"material": "amorphous SiO₂/largely crystalline HfO₂ with an oxide layer of 75% Ac and 25% Pb", "family": "dipole layers between amorphous silica and largely crystalline hafnia", "design": {"dopant": "Pb", "codopant": "Ac", "share": 75}, "added_cations_1e14_per_cm2": {"Ac": 5.44, "Pb": 1.81}, "method": "Learned potentials made this structure. NEP89 quenched the two films, and PET-MAD relaxed them, and then, with every mass set to 25 u, melted the middle of the stack at 5000 K, held it at 3200 K for 4.5 ps, cooled it to 1400 K in 9 ps and then to 100 K, and relaxed it. r²SCAN at 500 eV (PAW, Γ point, dipole correction) then relaxed it for up to 12 steps, towards 0.12 eV/Å. Atoms tagged 0 stayed where the potentials put them, and those tagged 2 moved as one body. The undoped stacks' and crystalline oxides' values were calculated beforehand in the DFT code, with the same PAW files. A threshold shift is the vacuum step of a blank, which is the same stack with a layer of HfO₂, less this stack's.", "check_against_measurements": "This method missed its check: for six elements, differences between mean shifts were 0.32 V off, where 0.25 was allowed and predicting no change gives 0.44. That supports a large change's direction, and not its size. The other quantities are unchecked. No measured shift was compared for Ac. No measured shift was compared for Pb.", "limits": "There is no silicon channel, gate metal or fixed charge, and the layer was put at the interface by hand. The potentials have no explicit long-range electrostatics. PET-MAD's energies favour large dipoles more than r²SCAN's do, so it probably exaggerates differences between layers. The slab's free faces can set its gap. The melt's height is fixed by an assumed volume for each oxide, which the added thickness mostly repeats.", "note": "This is one small glass. Its step scatters from glass to glass by 0.6 to 1.2 V, depending on the layer, so only the mean of many is a prediction. A state's shares are as the DFT code divides it among the atoms, and another division would give other shares.", "zero_of_the_shifts": "The blank only adds HfO₂ to HfO₂, which should shift nothing, yet its vacuum step lies 0.26 ± 0.05 V from that of the stack with no layer, for an unknown cause. So the zero of these shifts is unsure by about that much, and those from the blank were mostly more negative than the measured ones.", "threshold_shift_of_all_cells_V": {"mean": -0.815, "standard_error": 0.072, "cells": 127, "mean_from_the_stack_with_no_layer": -0.549}, "r2SCAN": {"vacuum_step_hafnia_less_silica_eV": -0.87, "slab_gap_eV": 3.919, "highest_filled_state_shares": {"Si": 0.0, "O": 0.96, "Hf": 0.04, "Ac": 0.0, "Pb": 0.0}, "lowest_empty_state_shares": {"Si": 0.02, "O": 0.44, "Hf": 0.02, "Ac": 0.03, "Pb": 0.49}, "threshold_shift_V": -1.043, "largest_force_left_eV_per_angstrom": 0.116, "dopants": {"Ac": {"effective_coordination_number": 6.36, "oxygen_bond_angstrom": 2.584, "share_of_its_oxygens_on_Si": 0.42, "share_of_its_oxygens_on_Hf": 0.7}, "Pb": {"effective_coordination_number": 3.55, "oxygen_bond_angstrom": 2.383, "share_of_its_oxygens_on_Si": 0.88, "share_of_its_oxygens_on_Hf": 0.12}}, "Si_O_Si_bridges": 41, "oxygens_on_one_Si": 14, "O_O_bonds": 0}, "structure_from_the_learned_potentials": {"cell_angstrom": [10.5, 10.5, 30.0], "elements": "Si Si O O O O Si Si O Si Si Si O O Si O O O O O Si Si Si O Si Si O O Si Si O Si O O O O O Si Si O O O O O O O O O O O Si O Si O O O Si O O O Si O O O O O O O O Si Si O O O O O O O O Hf Hf O Hf Hf O O Hf O O Hf Hf O O O Hf O O O O O O O Hf O O Hf Hf Hf Hf O O Hf Hf O O O Hf Hf O O O O O O Hf O O Hf Hf O O O O Hf O O Hf O O O Hf O Hf O O O O Ac O Ac Ac O Ac O O Pb Ac O O Pb O O Ac", "tags": "0101000101110111110101010110000011101111000110111011010110100001100110101222221122222221122112121212111111122221122122211121221212122111112211111111111111111111111", "positions_angstrom": [[0.085, 1.847, 6.316], [1.231, 8.445, 9.428], [5.733, 1.923, 8.979], [1.641, 4.137, 9.546], [9.48, 2.924, 5.685], [9.494, 8.159, 6.256], [8.336, 3.964, 6.312], [1.5, 0.408, 14.323], [6.788, 7.422, 6.026], [2.45, 3.189, 10.584], [6.866, 1.528, 10.09], [2.441, 0.299, 11.282], [6.843, 3.628, 5.737], [3.147, 6.68, 11.739], [4.585, 7.381, 11.299], [2.558, 3.95, 12.021], [8.158, 6.635, 10.731], [9.515, 9.862, 16.209], [8.656, 5.58, 6.208], [7.978, 1.238, 15.261], [0.212, 9.227, 6.607], [0.251, 4.785, 10.041], [4.4, 2.756, 8.584], [7.96, 7.016, 15.668], [8.275, 7.118, 6.688], [9.134, 7.006, 9.531], [1.943, 0.112, 12.799], [4.267, 8.167, 5.245], [3.259, 9.254, 5.995], [3.869, 7.798, 8.363], [1.657, 8.867, 5.884], [5.261, 3.991, 5.998], [9.766, 3.514, 10.155], [10.128, 2.033, 16.661], [1.876, 5.722, 13.779], [4.216, 2.88, 5.373], [4.854, 8.731, 12.195], [5.402, 10.307, 11.873], [7.305, 6.484, 12.092], [3.92, 3.254, 10.008], [1.594, 2.156, 5.767], [10.28, 0.24, 6.12], [2.362, 7.375, 8.791], [4.691, 7.823, 9.76], [10.42, 0.897, 14.268], [8.092, 7.309, 8.308], [6.479, 0.001, 10.662], [1.838, 1.701, 10.707], [8.335, 1.537, 9.357], [3.715, 9.208, 7.566], [7.337, 5.548, 15.889], [1.995, 9.496, 10.417], [5.203, 6.975, 5.924], [5.878, 5.225, 15.16], [8.313, 3.641, 7.892], [5.991, 0.372, 13.261], [9.527, 0.928, 15.658], [0.012, 2.103, 7.918], [10.357, 7.924, 10.167], [4.516, 6.73, 7.364], [3.172, 1.799, 6.044], [5.078, 5.465, 5.298], [3.427, 1.845, 7.655], [0.631, 5.56, 11.441], [10.056, 5.768, 8.987], [3.462, 0.288, 5.488], [4.916, 3.97, 7.61], [5.715, 6.316, 11.742], [6.888, 2.478, 11.402], [9.313, 2.744, 8.786], [2.079, 5.497, 12.227], [0.502, 9.185, 8.226], [3.618, 9.58, 21.203], [4.344, 4.276, 22.942], [1.867, 2.521, 24.7], [4.676, 6.026, 24.754], [9.926, 2.519, 24.755], [1.867, 6.024, 24.701], [7.824, 5.142, 12.845], [10.436, 4.318, 20.597], [3.233, 9.523, 23.227], [7.116, 9.525, 24.699], [5.821, 7.772, 24.329], [0.57, 4.268, 24.33], [4.344, 0.774, 22.943], [1.816, 7.774, 22.742], [0.569, 7.77, 24.328], [5.511, 2.884, 16.922], [0.739, 8.277, 18.841], [0.572, 0.769, 24.33], [8.484, 9.522, 23.227], [4.692, 9.206, 15.559], [6.674, 1.033, 19.549], [9.596, 0.77, 22.942], [4.828, 4.694, 16.882], [7.066, 7.77, 22.742], [2.282, 1.554, 15.155], [1.867, 9.521, 24.7], [8.754, 9.567, 21.098], [7.118, 6.025, 24.702], [3.662, 7.977, 19.242], [1.368, 0.892, 19.533], [7.77, 5.786, 19.374], [4.034, 0.514, 11.326], [6.054, 6.345, 20.256], [10.07, 7.779, 20.64], [4.8, 7.721, 20.884], [3.232, 6.025, 23.227], [5.819, 0.772, 24.33], [4.675, 9.522, 24.754], [7.114, 2.521, 24.699], [7.638, 9.65, 19.262], [2.245, 9.594, 19.649], [9.927, 6.02, 24.752], [1.816, 4.272, 22.744], [4.112, 0.22, 18.989], [8.483, 2.519, 23.228], [8.483, 6.02, 23.227], [4.673, 2.526, 24.755], [6.081, 9.235, 20.506], [4.273, 2.497, 20.926], [9.316, 4.525, 18.934], [9.594, 4.268, 22.943], [9.517, 2.521, 21.083], [3.233, 2.525, 23.227], [7.066, 0.772, 22.743], [1.432, 3.778, 19.438], [5.818, 4.274, 24.331], [5.139, 0.629, 20.704], [7.064, 4.274, 22.744], [8.834, 5.992, 21.127], [1.816, 0.775, 22.742], [9.594, 7.771, 22.94], [0.698, 8.866, 16.865], [1.221, 7.094, 16.335], [6.893, 5.377, 17.477], [10.162, 0.653, 20.662], [3.698, 5.963, 21.151], [4.345, 7.774, 22.94], [9.926, 9.52, 24.754], [5.086, 4.392, 20.684], [0.784, 6.201, 20.534], [4.538, 8.916, 17.504], [1.551, 9.426, 15.004], [6.836, 3.966, 19.848], [0.756, 9.412, 21.048], [8.379, 4.391, 15.45], [6.939, 2.915, 13.615], [2.466, 9.618, 17.487], [7.019, 9.303, 14.935], [2.872, 2.223, 18.173], [8.574, 7.738, 19.163], [7.827, 2.599, 17.993], [2.856, 4.253, 16.563], [6.509, 9.264, 17.596], [9.455, 6.324, 14.038], [2.182, 6.008, 18.563], [4.238, 4.483, 18.868], [9.154, 0.456, 18.947], [1.134, 3.501, 15.21], [7.635, 7.741, 13.058], [4.19, 6.922, 16.908], [3.127, 7.522, 14.755]]}, "structure_after_r2SCAN": {"cell_angstrom": [10.5, 10.5, 30.0], "elements": "Si Si O O O O Si Si O Si Si Si O O Si O O O O O Si Si Si O Si Si O O Si Si O Si O O O O O Si Si O O O O O O O O O O O Si O Si O O O Si O O O Si O O O O O O O O Si Si O O O O O O O O Hf Hf O Hf Hf O O Hf O O Hf Hf O O O Hf O O O O O O O Hf O O Hf Hf Hf Hf O O Hf Hf O O O Hf Hf O O O O O O Hf O O Hf Hf O O O O Hf O O Hf O O O Hf O Hf O O O O Ac O Ac Ac O Ac O O Pb Ac O O Pb O O Ac", "tags": "0101000101110111110101010110000011101111000110111011010110100001100110101222221122222221122112121212111111122221122122211121221212122111112211111111111111111111111", "positions_angstrom": [[0.085, 1.847, 6.316], [1.22, 8.43, 9.424], [5.733, 1.923, 8.979], [1.665, 4.114, 9.455], [9.48, 2.924, 5.685], [9.494, 8.159, 6.256], [8.336, 3.964, 6.312], [1.287, 0.342, 14.258], [6.788, 7.422, 6.026], [2.428, 3.157, 10.526], [6.841, 1.563, 10.135], [2.374, 0.281, 11.277], [6.843, 3.628, 5.737], [3.191, 6.642, 11.774], [4.617, 7.367, 11.302], [2.515, 3.903, 11.97], [8.22, 6.527, 10.734], [9.279, 9.763, 16.137], [8.656, 5.58, 6.208], [7.855, 1.282, 15.437], [0.212, 9.227, 6.607], [0.296, 4.806, 9.95], [4.4, 2.756, 8.584], [7.637, 6.947, 15.709], [8.275, 7.118, 6.688], [9.141, 6.981, 9.525], [1.737, 0.057, 12.731], [4.267, 8.167, 5.245], [3.259, 9.254, 5.995], [3.869, 7.798, 8.363], [1.657, 8.867, 5.884], [5.261, 3.991, 5.998], [9.802, 3.55, 10.114], [10.226, 1.802, 16.704], [1.794, 5.613, 13.726], [4.216, 2.88, 5.373], [4.866, 8.718, 12.19], [5.362, 10.313, 11.893], [7.341, 6.438, 12.097], [3.919, 3.249, 10.006], [1.594, 2.156, 5.767], [10.28, 0.24, 6.12], [2.362, 7.375, 8.791], [4.681, 7.824, 9.759], [10.21, 0.852, 14.235], [8.092, 7.309, 8.308], [6.429, 0.028, 10.679], [1.812, 1.673, 10.637], [8.323, 1.572, 9.402], [3.715, 9.208, 7.566], [7.011, 5.482, 15.947], [2.005, 9.472, 10.391], [5.203, 6.975, 5.924], [5.594, 5.148, 15.144], [8.313, 3.641, 7.892], [5.915, 0.373, 13.291], [9.403, 0.858, 15.681], [0.012, 2.103, 7.918], [10.345, 7.918, 10.154], [4.516, 6.73, 7.364], [3.172, 1.799, 6.044], [5.078, 5.465, 5.298], [3.427, 1.845, 7.655], [0.693, 5.598, 11.322], [10.096, 5.796, 8.903], [3.462, 0.288, 5.488], [4.916, 3.97, 7.61], [5.764, 6.31, 11.671], [6.796, 2.512, 11.426], [9.313, 2.744, 8.786], [2.076, 5.463, 12.178], [0.502, 9.185, 8.226], [3.252, 9.405, 21.217], [4.074, 4.086, 22.967], [1.598, 2.33, 24.725], [4.407, 5.835, 24.779], [9.657, 2.328, 24.779], [1.598, 5.833, 24.726], [7.777, 5.096, 12.892], [10.089, 4.148, 20.566], [2.964, 9.332, 23.252], [6.847, 9.334, 24.723], [5.552, 7.581, 24.353], [0.3, 4.078, 24.354], [4.074, 0.583, 22.968], [1.547, 7.583, 22.766], [0.3, 7.579, 24.353], [5.296, 2.77, 16.782], [0.388, 8.13, 18.797], [0.303, 0.578, 24.355], [8.215, 9.331, 23.252], [4.44, 9.162, 15.587], [6.323, 0.86, 19.578], [9.327, 0.58, 22.967], [4.512, 4.512, 16.846], [6.797, 7.579, 22.766], [2.124, 1.504, 15.016], [1.598, 9.331, 24.725], [8.429, 9.38, 21.126], [6.848, 5.834, 24.726], [3.302, 7.826, 19.222], [1.004, 0.72, 19.589], [7.392, 5.627, 19.422], [3.96, 0.497, 11.404], [5.694, 6.174, 20.325], [9.735, 7.595, 20.624], [4.408, 7.544, 20.877], [2.963, 5.835, 23.252], [5.55, 0.581, 24.354], [4.406, 9.332, 24.779], [6.845, 2.331, 24.724], [7.271, 9.482, 19.334], [1.896, 9.426, 19.653], [9.658, 5.829, 24.777], [1.547, 4.082, 22.769], [3.728, 0.091, 18.986], [8.214, 2.329, 23.253], [8.214, 5.83, 23.252], [4.404, 2.335, 24.78], [5.71, 9.067, 20.564], [3.926, 2.331, 21.014], [8.93, 4.363, 18.951], [9.324, 4.077, 22.968], [9.19, 2.342, 21.093], [2.964, 2.334, 23.252], [6.797, 0.581, 22.768], [1.034, 3.613, 19.362], [5.549, 4.083, 24.355], [4.749, 0.479, 20.676], [6.794, 4.083, 22.769], [8.512, 5.806, 21.148], [1.547, 0.584, 22.767], [9.325, 7.58, 22.965], [0.418, 8.749, 16.826], [0.924, 6.997, 16.251], [6.508, 5.318, 17.514], [9.815, 0.467, 20.683], [3.334, 5.787, 21.163], [4.076, 7.584, 22.965], [9.657, 9.329, 24.778], [4.662, 4.212, 20.62], [0.447, 6.029, 20.507], [4.225, 8.804, 17.505], [1.307, 9.38, 14.969], [6.43, 3.803, 19.827], [0.424, 9.21, 21.057], [8.091, 4.336, 15.568], [6.72, 2.929, 13.72], [2.126, 9.556, 17.472], [6.835, 9.27, 14.991], [2.218, 1.95, 17.907], [8.207, 7.562, 19.2], [7.513, 2.441, 18.019], [2.538, 4.112, 16.444], [6.192, 9.108, 17.646], [9.282, 6.244, 14.241], [1.818, 5.846, 18.48], [3.861, 4.324, 18.798], [8.801, 0.276, 18.967], [0.977, 3.474, 14.949], [7.654, 7.7, 13.062], [3.862, 6.838, 16.88], [2.93, 7.495, 14.706]]}, "run_times": ["melt and quench of 2 cells with the learned potential PET-MAD, 64 runs (163 atoms): 2,033 to 6,212 s each on 4 vCPUs (AMD EPYC, Intel Xeon).", "r²SCAN relaxation, 128 runs (163 atoms): 341 to 1,994 s each on 16 vCPUs (AMD EPYC, Intel Xeon).", "HSE06 single point, 4 runs (163 atoms): 802 to 1,280 s each on 16 vCPUs (AMD EPYC, Intel Xeon)."]}